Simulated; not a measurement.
{"formula": "UFeAl", "space_group": "Amm2", "property": "plasma frequency and Fermi velocity", "method": {"name": "r²SCAN", "program": "The DFT code and BoltzTraP2 26.3.1", "known_error": "In our tests on 28 metals, its plasma frequencies missed the measured ones by 13% in the median and were mostly too high, most of all in the magnets Fe and FeSn, at 1.7 and 2.6 times the measured."}, "notes": ["BoltzTraP2 interpolated the bands from 558 irreducible k-points. The sums over the Fermi surface are at 300 K, without spin–orbit coupling. The plasma frequency is Drude's, unscreened. All electrons are taken to have one mean free path λ, which isn't calculated. Correlations that make electrons heavier are left out.", "In reality an actinide's 5f bands are much changed by spin–orbit coupling and by correlation, which are left out, so these figures are only a rough guide wherever those bands reach the Fermi level.", "These are the figures of the magnetic order that is given, and can change much with that order.", "The remaining notes are on the crystal's structure and ground state.", "r²SCAN puts the magnetic metals Cr, Fe and Co too low in energy beside many of their compounds, so one that has been made can seem unstable, most of all where that element is among its competing phases.", "A partly filled 5f shell has several states in r²SCAN, and a calculation can end in one that is up to 0.1 eV per atom above the lowest, with another gap and another ranking of the magnetic orders. In our tests, r²SCAN's volumes for metals with moments on uranium ran from 4% too small to 7% too large. An order of the 5f electrons can distort a crystal far more here than it really does: in our tests it strained a cubic one by 3.5%.", "DFT can miss strong correlation in the 5f bands of uranium, so the real states at the Fermi level may be quite different.", "r²SCAN can give a metal moments that are too large, or that the real one lacks, and can choose the wrong order."], "caution": "The crystal's structure or ground state is in some doubt; see the notes after the results.", "values": {"plasma_frequency_eV": 2.54, "rms_fermi_velocity_1e5_m_per_s": 1.95, "resistivity_times_mean_free_path_1e-16_ohm_m2": 19.5, "lowest_plasma_frequency_eV": 2.03, "highest_plasma_frequency_eV": 3.18, "resistivity_times_mean_free_path_along_best_axis_1e-16_ohm_m2": 14.0, "resistivity_times_mean_free_path_along_worst_axis_1e-16_ohm_m2": 27.5, "spin_polarisation_of_current_percent": -64}, "structure": {"cell": {"a": 4.174, "b": 11.732, "c": 6.377}, "sites": [["U", "2a", 0, 0, 0], ["U", "4d", 0, 0.2142, 0.3818], ["Fe", "2a", 0, 0, 0.6681], ["Fe", "4e", 0.5, 0.1688, 0.1092], ["Al", "2b", 0.5, 0, 0.3691], ["Al", "4e", 0.5, 0.1198, 0.7144]], "relaxed_in": "r²SCAN", "starting_structure": "a calculated one from the Open Quantum Materials Database"}, "ground_state": {"method": "r²SCAN", "program": "dft", "energy_above_hull_meV_per_atom": 117, "magnetic_order": "ferrimagnetic", "kind_of_order_is_decided_in_this_method": false}, "notes_on_the_results": {"notes": ["The plasma frequency is 3.18 eV along a, 2.25 along c and 2.03 along b, with a root mean square of 2.54.", "The resistivity times λ is 14.0 × 10⁻¹⁶ Ω m² along a, 21.7 along c and 27.5 along b, with a harmonic mean of 19.5.", "The mean plasma frequency is 1.07 eV for the majority spin and 2.30 eV for the minority spin, which add in squares. In these sums the two spins have 0.81 and 0.31 states per eV and atom, with root-mean-square velocities of 0.97 and 3.35 × 10⁵ m/s. With one relaxation time, the current's spin polarisation is 64%, in favour of the minority spin.", "The remaining notes are on the crystal's structure and ground state.", "The crystal's relaxation moved far from the starting structure.", "The crystal's relaxation began in space group P-62m with 9 atoms in the primitive cell, and didn't keep that symmetry.", "The crystal lies 117 meV per atom above another structure of this formula, one from Alexandria in space group C2/m.", "The ground state's moments on uranium are the spins alone, without the orbital moments that spin–orbit coupling brings. The real moments on uranium, and their order, may be quite different, and in many such metals they vanish.", "The magnetic order is undecided, since the runs disagree on how the lowest states rank.", "Against the structure on which the magnetic orders were first compared, the lowest one's relaxation strains the crystal by up to 3.2% and shifts atoms by up to 0.41 Å."]}, "run_times": {"this_property": ["r²SCAN single point with band energies, 5 runs (9 atoms, 576 k-points, spin-polarised): from 1.8 min (bands at 92 k-points) to 3.0 min (bands at 558 k-points) on 16 vCPUs (AMD EPYC), summing to 11 min.", "BoltzTraP2, band interpolation and Boltzmann transport, 3 runs (9 atoms, 17 bands): from 8 s (92 irreducible k-points) to 10 s (558 irreducible k-points) on 4 vCPUs (AMD EPYC), summing to 26 s.", "Together these used 2.9 vCPU-hours."]}}